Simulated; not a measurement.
{"formula": "YbFe4Cm3O12", "space_group": "Pm", "property": "electric field gradients and quadrupole couplings", "method": {"name": "r²SCAN+U (U = 2.5 eV on Fe)", "program": "dft", "known_error": "In our tests on 74 crystals, none a known magnet or with a U, 83 quadrupole couplings lay typically 10% from the measured ones, but small ones can be far off, and in four salts with nearly degenerate d orbitals Fe's Mössbauer splittings were mostly 1.6 to 3 times too large."}, "notes": ["The gradients are for atoms at rest. Vzz is the tensor's principal value of largest size. A coupling is the size of eQVzz/h, for the isotope's tabulated quadrupole moment Q (Stone, IAEA, INDC(NDS)-0833, 2021). A site's number counts its element's sites in the structure's order.", "Spin–orbit coupling is left out, which can move the gradients at and beside Yb and Cm. In our tests it moved some heavy elements' by next to nothing, and Bi's in Bi₂Se₃ by over half.", "The remaining notes are on the crystal's structure and ground state.", "Nearly all the compounds of Cm from which the hull is built are copies of like elements' compounds, so a missing competing phase is likelier than usual.", "r²SCAN binds trivalent Yb too weakly, by about 0.6 eV for each Yb atom beyond its usual error, and divalent YbCl₂ by 0.4, in our tests against measurement. It also puts Yb's filled 4f levels too high, which narrows the gap of a compound of divalent Yb or closes it.", "The ground state's two gaps alone don't show whether spin–orbit coupling has inverted the bands.", "Beside the open 4f shell of trivalent Ce, Eu or Yb, the gap in r²SCAN+U usually opens at the 4f levels, and was 4 to 8 times too narrow in our tests on five oxides.", "With spin–orbit coupling a gap in r²SCAN+U is usually too narrow, unless the bands are inverted, so it needn't be nearer the real one than the gap without.", "r²SCAN+U can choose the wrong magnetic order, or give one to a crystal that really has none."], "caution": "The crystal's structure or ground state is in some doubt; see the notes after the results.", "structure": {"cell": {"a": 5.372, "b": 7.717, "c": 5.621, "beta": 90.27}, "sites": [["Yb", "1a", 0.0035, 0, -0.0023], ["Fe", "2c", 0.0189, 0.2474, 0.4327], ["Fe", "2c", 0.5181, 0.2465, 0.9322], ["Cm", "1a", 0.5333, 0, 0.492], ["Cm", "1b", 0.0334, 0.5, 0.8744], ["Cm", "1b", 0.5018, 0.5, 0.3707], ["O", "1a", 0.114, 0, 0.3886], ["O", "1a", 0.4004, 0, 0.9004], ["O", "1b", 0.6122, 0.5, 0.9572], ["O", "1b", 0.9225, 0.5, 0.4618], ["O", "2c", 0.2181, 0.2986, 0.1332], ["O", "2c", 0.3222, 0.2985, 0.6304], ["O", "2c", 0.721, 0.1963, 0.227], ["O", "2c", 0.8254, 0.191, 0.7383]], "relaxed_in": "r²SCAN+U (U = 2.5 eV on Fe)", "starting_structure": "a guess, made by putting other elements into another crystal's structure, with its cell estimated from like compounds, by learned potentials and a fit to DFT's volumes"}, "values": {"sites": {"Yb": {"Vzz_1e21_V_per_m2": null}, "Fe1": {"Vzz_1e21_V_per_m2": 1.87, "asymmetry": 0.74}, "Fe2": {"Vzz_1e21_V_per_m2": 0.62, "asymmetry": 0.46}, "Cm1": {"Vzz_1e21_V_per_m2": null}, "Cm2": {"Vzz_1e21_V_per_m2": null}, "Cm3": {"Vzz_1e21_V_per_m2": null}, "O1": {"Vzz_1e21_V_per_m2": 4.0, "asymmetry": 0.32, "Vzz_axis": "along b", "isotope": "17O", "quadrupole_coupling_size_MHz": 2.48, "highest_NQR_line_MHz": 0.728}, "O2": {"Vzz_1e21_V_per_m2": 3.49, "asymmetry": 0.53, "Vzz_axis": "along b", "isotope": "17O", "quadrupole_coupling_size_MHz": 2.16, "highest_NQR_line_MHz": 0.618}, "O3": {"Vzz_1e21_V_per_m2": 4.1, "asymmetry": 0.27, "Vzz_axis": "along b", "isotope": "17O", "quadrupole_coupling_size_MHz": 2.54, "highest_NQR_line_MHz": 0.751}, "O4": {"Vzz_1e21_V_per_m2": 4.1, "asymmetry": 0.14, "Vzz_axis": "along b", "isotope": "17O", "quadrupole_coupling_size_MHz": 2.54, "highest_NQR_line_MHz": 0.758}, "O5": {"Vzz_1e21_V_per_m2": 3.87, "asymmetry": 0.66, "isotope": "17O", "quadrupole_coupling_size_MHz": 2.39, "highest_NQR_line_MHz": 0.67}, "O6": {"Vzz_1e21_V_per_m2": 3.82, "asymmetry": 0.74, "Vzz_axis": "at 18° to its shortest bond (to Fe)", "isotope": "17O", "quadrupole_coupling_size_MHz": 2.36, "highest_NQR_line_MHz": 0.652}, "O7": {"Vzz_1e21_V_per_m2": 3.94, "asymmetry": 0.66, "Vzz_axis": "at 18° to its shortest bond (to Fe)", "isotope": "17O", "quadrupole_coupling_size_MHz": 2.44, "highest_NQR_line_MHz": 0.682}, "O8": {"Vzz_1e21_V_per_m2": 3.83, "asymmetry": 0.52, "isotope": "17O", "quadrupole_coupling_size_MHz": 2.37, "highest_NQR_line_MHz": 0.678}}}, "ground_state": {"method": "r²SCAN+U", "program": "dft", "energy_above_hull_meV_per_atom": 9, "magnetic_order": "ferrimagnetic"}, "notes_on_the_results": {"notes": ["In 10²¹ V/m², Vzz comes out as −15.5 (asymmetry 0.53) at Yb, −29.7 (asymmetry 0.04) at Cm1, −32.4 (asymmetry 0.12) at Cm2 and −28.8 (asymmetry 0.05) at Cm3. That isn't given as a value, since the f shell may be partly filled, and this calculation can't be relied on for which of its orbitals are filled.", "By Löwdin's projections, O1's p orbital along the axis of Vzz holds 1.65 electrons, and the two across it 1.71 each on average; O3's p orbital along the axis of Vzz holds 1.66 electrons, and the two across it 1.70 each on average; O4's p orbital along the axis of Vzz holds 1.66 electrons, and the two across it 1.70 each on average. These counts move charge from anions to cations, so they compare only between sites with like neighbours, and to about 0.03 electron. In our tests an imbalance of under 0.2 electron followed the gradient poorly.", "The gradients are those of the magnetic state, whose order, uneven filling of the orbitals or slight distortion can give a site a gradient or an asymmetry that the structure's symmetry forbids. Where it makes a site's atoms differ, the largest is given. Vzz runs from +1.77 to +1.87 at Fe1. An NQR line leaves out the hyperfine field of that order, which would split it.", "The remaining notes are on the crystal's structure and ground state.", "The electrons with a U may settle in several states, and this is the lowest that a search found in this cell."]}, "run_times": {"this_property": ["r²SCAN+U single point with electric field gradients (20 atoms, 168 k-points, spin-polarised): 4.2 min on 16 vCPUs (AMD EPYC).", "r²SCAN+U single point (20 atoms, 168 k-points, spin-polarised): 5.4 min on 16 vCPUs (AMD EPYC).", "Together these used 2.6 vCPU-hours."]}}